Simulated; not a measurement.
{"formula": "Pd2Pt3", "space_group": "I4/mmm", "property": "orbital make-up of the electronic states", "method": {"name": "r²SCAN, with Löwdin's projections of the states", "program": "our DFT code", "known_error": "In our tests on 61 crystals, our DFT code and VASP agreed within 0.05 eV on a centre and 1 point on a share nine times in ten, but another choice of orbitals often changes a share by 10 to 60% of itself, and typically moves a centre by 0.1 eV, or by 0.3 for an early metal's d and 0.7 for a metal's p."}, "notes": ["Our DFT code projects the states on free atoms' orbitals, made orthogonal by Löwdin's method, and our own script averages over energy, so counts and shares are approximate.", "A shell's centre is the mean energy of the middle 80% of its filled states, over all its element's atoms, and its marks are the means around their 10% and 90% points. Its count includes its share of the bonds, so a formally empty shell has one too.", "Energies are from the Fermi level, and states are counted down to −12 eV. A shell may have gaps between its marks, so its centre is a mean and needn't be a level. Weight in a distant band can pull a mark far out, and the centre too.", "Densities of states are of both spins, and are converged to about 5%, except beside narrow peaks and in dips. Those at the Fermi level are averaged over about 0.1 eV, so beside a steep edge they take in its tail.", "The rest of the states lies in shells that aren't named, such as most elements' outer s, or in no orbital, as between the atoms. Most metals' empty p shells aren't projected on, so their neighbours' counts and shares take in part of that weight.", "These states are calculated without spin–orbit coupling, which would split Pt 5d.", "The remaining notes are on the crystal's structure and ground state.", "r²SCAN can give a metal moments that are too large, or that the real one lacks, and can choose the wrong order."], "caution": "The crystal's structure or ground state is in some doubt; see the notes after the results.", "values": {"filled_shells": {"Pd 4d": {"electrons_per_atom": 9.2, "centre_eV": -2.82, "lower_mark_eV": -5.3, "upper_mark_eV": -0.6}, "Pt 5d": {"electrons_per_atom": 8.9, "centre_eV": -3.22, "lower_mark_eV": -5.8, "upper_mark_eV": -0.6}}, "states_at_the_fermi_level_per_eV_per_atom": 1.55, "mean_states_per_eV_per_atom_in_ranges_from_the_fermi_level": {"−1.5 to 0 eV": 1.47, "−0.3 to 0 eV": 1.72, "0 to 0.3 eV": 1.23, "0 to 1.5 eV": 0.54}, "shares_at_the_fermi_level_percent": {"Pt 5d": 59, "Pd 4d": 37, "the rest": 5}, "states_at_the_fermi_level_per_eV_per_atom_of_its_element": {"Pd 4d": 1.43, "Pt 5d": 1.52}}, "structure": {"cell": {"a": 2.773, "c": 19.678}, "sites": [["Pd", "4e", 0, 0, 0.4001], ["Pt", "2a", 0, 0, 0], ["Pt", "4e", 0, 0, 0.1997]], "relaxed_in": "r²SCAN", "starting_structure": "a calculated one from the Alexandria database"}, "ground_state": {"method": "r²SCAN", "program": "our DFT code", "energy_above_hull_meV_per_atom": 13, "magnetic_order": "ferromagnetic"}, "notes_on_the_results": {"notes": ["Within 1.5 eV of the Fermi level the density of states, per eV and atom and averaged over about 0.1 eV, is highest (1.79) at −0.25 eV. Within 1.5 eV of the Fermi level it is lowest (0.25) at the upper end of that range.", "The remaining notes are on the crystal's structure and ground state.", "The moments vanish in a run with spin–orbit coupling, so the magnetic order that is given may exist only without it."]}, "run_times": {"this_property": ["Our DFT code, r²SCAN single point with density of states, 2 runs (5 atoms, 24×24×24 k-mesh for the density of states, spin-polarised): 60 s (13×13×13 k-mesh) and 79 s (19×19×19 k-mesh) on 16 vCPUs (AMD EPYC)."]}}